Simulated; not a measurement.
{"formula": "La5Ga2Sn", "space_group": "I4/mcm", "property": "Mössbauer parameters", "of": {"nucleus": "119Sn"}, "method": {"name": "r²SCAN", "program": "dft", "known_error": "These runs use the DFT code's usual PAW data, as the ground state did."}, "notes": ["The parameters are for atoms at rest. Velocities are for the γ ray of 23.87 keV. The splitting has the sign of eQVzz, for the excited level's tabulated quadrupole moment Q of −132 mb (Stone, IAEA, INDC(NDS)-0833, 2021).", "The hyperfine field rests on the calculated magnetic order, leaves out its orbital and dipolar parts, and isn't given as a value. At Sb in Pd₂MnSb it was 15% too large (Phys. Rev. C 13, OSTI 7362589).", "The isomer shift is against CaSnO₃ or SnO₂, from the density at the nucleus by a straight line that is fitted to the measured shifts of 27 sites. How well it ranks similar crystals hasn't been tested.", "Spin–orbit coupling is left out, which can move the gradients at and beside Sn. In our tests it moved some heavy elements' by next to nothing, and Bi's in Bi₂Se₃ by over half.", "The gradients are those of the magnetic state, whose order, uneven filling of the orbitals or slight distortion can give a site a gradient or an asymmetry that the structure's symmetry forbids.", "The remaining notes are on the crystal's structure and ground state.", "r²SCAN can give a metal moments that are too large, or that the real one lacks, and can choose the wrong order."], "values": {"sites": {"Sn": {"isomer_shift_mm_per_s": 1.8, "quadrupole_splitting_mm_per_s": 0.28, "Vzz_1e21_V_per_m2": -3.43, "asymmetry": 0, "Vzz_axis": "along c (towards a neighbouring La)", "contact_hyperfine_field_T": null}}}, "structure": {"cell": {"a": 8.451, "c": 14.017}, "sites": [["La", "4c", 0, 0, 0], ["La", "16l", 0.1694, 0.6694, 0.1453], ["Ga", "8h", 0.3776, 0.8776, 0], ["Sn", "4a", 0, 0, 0.25]], "relaxed_in": "r²SCAN", "starting_structure": "a calculated one from the Alexandria database"}, "ground_state": {"method": "r²SCAN", "program": "dft", "energy_above_hull_meV_per_atom": 0, "magnetic_order": "ferromagnetic"}, "notes_on_the_results": {"notes": ["At Sn the calculation gives a contact hyperfine field of size 0.5 T."]}, "run_times": {"this_property": ["r²SCAN single point with electric field gradients (16 atoms, 432 k-points, spin-polarised): 4.8 min on 16 vCPUs (Intel Xeon).", "r²SCAN single point with electric field gradients on a coarser k-mesh as a check (16 atoms, 200 k-points, spin-polarised): 7.5 min on 4 vCPUs (Intel Xeon).", "Together these used 1.8 vCPU-hours."]}}